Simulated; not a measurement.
{"title": "K dissolved in hexagonal MoC", "series": ["Guests in hexagonal MoC, on the Mo site", "K in conducting carbides, on a metal's site"], "method": "Plane-wave PAW DFT in our DFT code, in a neutral periodic cell of the ideal crystal, of fixed size, at 0 K, with no zero-point energy or spin–orbit coupling. The learned potentials PET-MAD-S 1.6 and PET-OMat-S 1.0 proposed starting structures, and give none of the values. r²SCAN relaxed them with quicker settings: a 2×2×2 k-mesh, a smearing of 0.2 eV, coarser grids, larger cores for a host's late metals, and plane waves that fade out around 390 eV. r²SCAN's energies are single points at those structures, on a 6×6×6 mesh (interpolated from a coarser one) with that cutoff at 450 eV and a search for lower electronic and magnetic states, and are extrapolated from a smearing of 0.1 eV to none. PBEsol, RPBE and optB86b-vdW gave single points on the coarse mesh, with spin only where r²SCAN has moments and with those structures stretched to each one's own lattice, and take r²SCAN's correction for the mesh.", "definitions": "A solution energy is that of putting one guest atom in the crystal, and is positive where that costs energy. The guest comes from body-centred cubic K. A removed host atom goes to a reservoir at either of two limits. Each is where the host meets that pure element (body-centred cubic Mo; diamond) or, if that comes first, where the other element's vacancies cost nothing. Each method has its own limits, which are named as in r²SCAN. These are outer bounds, which ignore antisites, the host's other compounds and any that the guest would form. A relaxation volume is by how much the defect would swell the crystal at a fixed shape (which the bulk modulus also assumes), from the cell's pressure. The strain energy is roughly what that swelling would take off the solution energy, and hasn't been taken off. A route's highest saddle includes the making of any vacancy, and so is its activation energy in equilibrium, along its easiest direction. Routes and sites that aren't listed aren't compared, and may be lower.", "known_errors": "These solution energies haven't been checked against measurements. In compounds, activation energies were on average 51% off the measured ones, and 9 of 10 were too high. That misses our mark for the values. In tests, a final mesh 1.6 times as dense moved 9 solution energies by 0.03 eV on average (0.9% of their size, and 0.06 eV at most). Cells of twice the size moved 15 solution energies by 0.05 eV on average (1.4% of their size, and 0.19 eV at most). VASP in our DFT code's place moved 9 solution energies by 0.01 eV on average (0.3% of their size, and 0.03 eV at most).", "doubts": ["Some of these results are doubtful; see the notes after them."], "host": {"name": "hexagonal MoC", "structure": "WC type", "space_group": "P-6m2 (187)", "r²SCAN lattice constants, Å": [2.912, 2.912, 2.817], "r²SCAN bulk modulus, GPa": 365, "supercell": "128 sites, at least 11.27 Å from their images", "formation energy, eV per atom": {"r²SCAN": -0.21, "PBEsol": -0.23, "RPBE": -0.18, "optB86b-vdW": -0.23}, "r²SCAN mean Bader charges, e": {"Mo": 1.34, "C": -1.34}, "r²SCAN chemical potentials, in eV from the pure elements'": {"Mo-rich": {"Mo": 0.0, "C": -0.43}, "C-rich": {"Mo": -0.43, "C": 0.0}}}, "sites": {"on the Mo site": {"solution energy, eV": {"against pure Mo": {"r²SCAN": 10.08, "PBEsol": 10.18, "RPBE": 10.1, "optB86b-vdW": 9.79}, "Mo-rich": {"r²SCAN": 10.08, "PBEsol": 10.18, "RPBE": 10.1, "optB86b-vdW": 9.79}, "C-rich": {"r²SCAN": 9.65, "PBEsol": 9.73, "RPBE": 9.73, "optB86b-vdW": 9.34}}, "agreement": "r²SCAN, PBEsol, RPBE and optB86b-vdW put its value against pure Mo from 9.79 to 10.18 eV, a spread of 4% of r²SCAN's value.", "in r²SCAN": {"guest's nearest atoms' distances, Å": {"C": [2.42, 2.42, 2.42, 2.42, 2.42, 2.42], "Mo": [2.83, 2.83, 2.96, 2.96, 2.96, 2.96, 2.96, 2.96]}, "guest's Bader charge, e": 0.57, "guest's Bader volume, Å³": 11.5, "guest's moment, μB": 0.0, "relaxation volume, Å³": 9.5, "those distances in the perfect crystal, Å": {"C": [2.19, 2.19, 2.19, 2.19, 2.19, 2.19], "Mo": [2.82, 2.82]}, "guest's distance from the site, Å": 0.0, "largest move of a host atom, Å": 0.23, "strain energy of the fixed cell, eV": 0.08, "atoms around the guest (x y z from it, Å)": "C -1.63 -0.94 -1.53; C -1.63 -0.94 1.53; C 1.63 -0.94 -1.53; C 1.63 -0.94 1.53; C 0.00 1.88 -1.53; C 0.00 1.88 1.53; Mo 0.00 0.00 -2.83; Mo 0.00 0.00 2.83; Mo -1.49 -2.55 0.00; Mo -2.96 -0.02 0.00; Mo 1.50 -2.55 0.00; Mo 2.96 -0.02 0.00; Mo -1.46 2.57 0.00; Mo 1.46 2.57 0.00"}}}, "compared": {"Mo-rich": {"each route's highest saddle over the guest on its lowest site, eV": {"by Mo vacancies": {"r²SCAN": 7.45, "PBEsol": 7.81, "RPBE": 6.89, "optB86b-vdW": 7.58}}}, "C-rich": {"each route's highest saddle over the guest on its lowest site, eV": {"by Mo vacancies": {"r²SCAN": 7.02, "PBEsol": 7.36, "RPBE": 6.53, "optB86b-vdW": 7.13}}}}, "notes_on_the_results": {"doubts": ["The route by Mo vacancies has doubts, which its own record lists."]}, "run_times": ["r²SCAN relaxation of the perfect supercell, in our DFT code (128 atoms): 54 s on 16 vCPUs (AMD EPYC).", "r²SCAN single points at the full cutoff, on the fine mesh with a search for lower electronic states, and on the coarse mesh, in our DFT code (128 atoms): 450 s on 16 vCPUs (AMD EPYC).", "single points in PBEsol, RPBE, optB86b-vdW, in our DFT code (128 atoms): 96 s on 8 vCPUs (AMD EPYC).", "relaxations of a reference crystal or molecule in each functional, in our DFT code, 8 runs (1 to 8 atoms): 5 to 15 s each on 8 vCPUs (AMD EPYC).", "a search for single sites' forms with the learned potential PET-OMat-S 1.0, which only proposes structures (128 atoms): 62 s on 4 vCPUs (AMD EPYC).", "r²SCAN relaxations of one site, in our DFT code (128 atoms): 85 s on 8 vCPUs (AMD EPYC 9755).", "r²SCAN single points at the full cutoff, on the fine mesh with a search for lower electronic states, and on the coarse mesh, in our DFT code (128 atoms): 33 s on one H100.", "single points in PBEsol, RPBE, optB86b-vdW, in our DFT code (128 atoms): 15 s on one H100."]}